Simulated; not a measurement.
{"formula": "NiC4O4·6H2O", "space_group": "P2_1/c", "property": "magnetic ground state among collinear orders", "method": {"name": "r²SCAN+U+rVV10 (U = 2.4 eV on Ni)", "program": "dft", "known_error": "On oxides and halides with a U in our tests, it told rightly whether a magnet has a net moment or is an antiferromagnet in 158 of 184, missed measured ordered moments by 0.3 μB on average, and gave an order to 10 of 11 that really have none. Its competing phases and elements may have used any of our builds. Put on one zero, their energies agreed within 0.13 meV per atom in nine of ten, but about one magnetic run in fifty ended in another state."}, "notes": ["The moments are spins alone, and a site's is that within a sphere whose radius is about 0.4 of its atom's shortest bond.", "In our tests on oxides of divalent Mn or Ni, the gap in r²SCAN with a U was mostly too narrow, by up to 1.8 eV."], "caution": "Some of these results are doubtful; see the notes after them.", "values": {"magnetic_order": "ferromagnetic", "kind_of_order_is_decided_in_this_method": false, "net_moment_μB_per_formula_unit": 2.0, "magnetisation_T": 0.1, "site_moments_μB": {"Ni": 1.73}, "list_of_orders": [{"order": "spins opposed in none of the Ni–Ni pairs at 4.97 Å, half at 5.70 Å and all at 8.88 Å", "energy_meV_per_magnetic_atom": -0.1}, {"order": "spins opposed in none of the Ni–Ni pairs at 4.97 Å, none at 5.70 Å and all at 8.88 Å", "energy_meV_per_magnetic_atom": -0.1}, {"order": "spins opposed in all of the Ni–Ni pairs at 4.97 Å, half at 5.70 Å and none at 8.88 Å", "energy_meV_per_magnetic_atom": -0.1}, {"order": "parallel spins", "energy_meV_per_magnetic_atom": 0}]}, "structure": {"cell": {"a": 8.884, "b": 10.261, "c": 4.968, "beta": 95.8}, "sites": [["Ni", "2a", 0, 0, 0], ["H", "4e", 0.0047, 0.2437, 0.8185], ["H", "4e", 0.141, 0.5674, 0.0816], ["H", "4e", 0.166, 0.1775, 0.8781], ["H", "4e", 0.2209, 0.6349, 0.3436], ["H", "4e", 0.3741, 0.7256, 0.6753], ["H", "4e", 0.4852, 0.6652, 0.481], ["C", "4e", 0.3127, 0.0565, 0.2494], ["C", "4e", 0.4429, 0.0166, 0.4322], ["O", "4e", 0.0615, 0.1632, 0.7976], ["O", "4e", 0.1204, 0.6118, 0.25], ["O", "4e", 0.1857, 0.0072, 0.2869], ["O", "4e", 0.3354, 0.1356, 0.0656], ["O", "4e", 0.3792, 0.6933, 0.4909]], "relaxed_in": "r²SCAN+U+rVV10 (U = 2.4 eV on Ni)", "starting_structure": "a calculated one from the Materials Cloud three-dimensional crystals database, as copied in the data set Massive Atomic Diversity"}, "ground_state": {"method": "r²SCAN+U+rVV10", "program": "dft", "energy_above_hull_meV_per_atom": 120}, "notes_on_the_results": {"notes": ["By their coarse meshes of k-points, the list's energies can be several meV off.", "The lowest orders that were compared lie within 1 meV per magnetic atom of each other, so in this method the crystal would order only below about 10 K, if at all, unless other pairs of spins couple more strongly.", "The magnetic order is undecided, since the lowest states are too close to rank with confidence. One of them has opposed spins and no net moment, and the values are for another.", "This is the lowest state found from nine collinear starts. The list's distances and energies, per Ni, are from rougher runs with fewer k-points, on the structure relaxed from parallel spins. The differences below zero are too small for those runs to tell, and the lowest had no final run. In the rougher runs, an opposed order at −0.1 meV per Ni has a gap in r²SCAN+U+rVV10 that is 0.12 eV wider than parallel spins'. The list leaves out further states, from 0.0 up."]}}